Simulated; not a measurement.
{"material": "Fd-3m PrPt₂(110) on Pbam Ru₅Si₃(010)", "family": "joints between two conductors", "design": {"substrate": "Ru5Si3", "film": "PrPt2", "fit": 1}, "method": "One abrupt interface between two stoichiometric slabs in vacuum, at 0 K, with the film strained to the substrate. Indices are on the axes of each space group's standard setting. Each crystal was relaxed beforehand in r²SCAN+rVV10 in VASP. The learned potential PET-MAD ranked its faces and endings, and with D3 chose the arrangement, and but for magnetic metals and some other magnets set the film's thinning and inner displacements and each slab's far face, which DFT holds as they are. r²SCAN+rVV10 in our DFT code (PAW, 480 eV, dipole correction) relaxed up to 6 Å on each side of the interface, and the same atoms of each slab alone, for up to three pairs of endings. The values are those of the pair with the highest work of separation less the cost of its two cuts, which is the potential's less what the bare slabs gain in DFT.", "check_against_measurements": {"summary": "The works were compared with published values for 30 pairs. The 6 pairs of solid elements, whose values rest on estimated surface energies, were 0.27 J/m² off (root mean square), but the 24 of a metal on a carbide, nitride or boride, mostly measured as liquid drops and then raised by 28% (the median by which the solid metals' calculated surface energies exceed their liquids' measured surface tensions), were 1.3 J/m² too high on average, and their differences hardly beat predicting none (1.15 against 1.26 J/m²). The work functions of 41 faces, nearly all of elements, were 0.31 eV off, and 0.11 eV too low on average. Works between other compounds, and the distance, are unchecked. About a fifth of the library was added after this comparison: most of its magnets, ordered alloys and semimetals, every crystal of over 24 atoms, and those with Pr, Nd or a noble gas.", "properties": {"work of separation": {"bar": "missed, with an error in a change of 1.18 J/m², against a bar of 0.45 and 1.44 for predicting no change", "least_change_taken_as_resolved": "1.45 J/m²"}, "contact potential": {"bar": "missed, with an error in a change of 0.41 eV, against a bar of 0.30 and 0.82 for predicting no change", "least_change_taken_as_resolved": "0.45 eV"}}}, "warnings": ["The 4f electrons of Pr are held in the core, as for a trivalent atom, by pslibrary's PAW files with an added f projector that was set by agreement with VASP.", "Nothing tests how far the two crystals would react in time, or whether this interface could be grown. Other faces, endings or oxygen contents can give very different values."], "caution": "Some of these results are doubtful; see the notes after them.", "substrate": {"formula": "Ru5Si3", "space_group": "Pbam", "lattice_lengths_A": [5.232, 9.775, 4.016], "face": "(010)", "cells_in_the_ending": 1, "outer_planes_before_relaxing": "RuSi, RuSi at 1.2 Å, Ru at 2.2 Å, Ru at 2.7 Å", "on_the_relaxed_bare_face": "each element's outermost atom lies at a depth of 0.0 Å for Si and 0.1 Å for Ru", "bare_work_function_eV": 4.59}, "film": {"formula": "PrPt2", "space_group": "Fd-3m", "lattice_lengths_A": [7.769, 7.769, 7.769], "face": "(110)", "cells_in_the_ending": 1, "outer_planes_before_relaxing": "Pt₂, Pr₂Pt₂ at 1.4 Å, Pt₂ at 2.7 Å", "on_the_relaxed_bare_face": "each element's outermost atom lies at a depth of 0.0 Å for Pr and 0.5 Å for Pt", "note": "The lattice lengths are the unstrained crystal's, and the bare levels the strained film's.", "bare_work_function_eV": 3.29}, "fit": "1 cell of PrPt₂(110) on 2 of Ru₅Si₃(010), with [1-10] along [100], in 42.0 Å² and 78 atoms; the film is strained by +3.4% and −4.8% in the plane and +0.5% along its normal", "values": {"work_of_separation_J_per_m2": 3.94, "shortest_distance_across_A": 2.44, "contact_potential_eV": -1.3}, "standard_errors": {}, "definitions": {"work_of_separation_J_per_m2": "The energy to part the interface into two relaxed slabs, with the film still strained.", "shortest_distance_across_A": "The shortest distance between an atom of the substrate and one of the film.", "contact_potential_eV": "The film's work function less the substrate's, on the bare faces that join."}, "search": ["the learned potential PET-MAD, with D3's dispersion, relaxed 72 placings of 9 pairs of endings, and has a work of separation of 3.98 J/m² for this one", "Ru₅Si₃ ends, before relaxing and in one cell of its face, in RuSi, RuSi at 1.2 Å, Ru at 2.2 Å, Ru at 2.7 Å", "PrPt₂ ends, before relaxing and in one cell of its face, in Pt₂, Pr₂Pt₂ at 1.4 Å, Pt₂ at 2.7 Å", "the potential has no spin, and was given La in place of Pr"], "other_endings": ["in the same DFT with Ru₅Si₃ ending in RuSi, RuSi at 1.3 Å, RuSi at 2.5 Å, which ranks 0.28 J/m² behind: contact potential −1.52 eV and work of separation 3.93 J/m², with a bare work function of 4.81 eV for Ru₅Si₃ and Pt–Si nearest across (its joined cell's furthest atom, of Pt, moved 0.31 Å; less sure, for a rearranged bare slab)", "in the same DFT with Ru₅Si₃ ending in RuSi, Ru at 1.2 Å, Ru at 1.6 Å, RuSi at 2.6 Å, which ranks 0.32 J/m² behind: contact potential −1.41 eV and work of separation 3.63 J/m², with a bare work function of 4.70 eV for Ru₅Si₃ and Pt–Si nearest across (its joined cell's furthest atom, of Ru, moved 0.64 Å; less sure, for a rearranged bare slab)"], "bonding": "shortest distance across 2.44 Å (Pt–Si, the film's atom first); contacts within 1.17 times their covalent radii and 0.7 Å of both atoms' shortest: Pt–Si 14.3 per nm² at 2.44–2.79 Å, Pt–Ru 16.7 per nm² at 2.64–2.91 Å, Pr–Si 4.8 per nm² at 3.08–3.11 Å, Pr–Ru 7.1 per nm² at 3.12–3.44 Å", "structure": {"cell_A": [[0.0, 5.232, 0.0], [-8.032, 0.0, 0.0], [0.0, 0.0, 40.32]], "symbols": "Ru Si Ru Ru Si Ru Ru Si Ru Si Ru Ru Si Ru Ru Si Ru Si Ru Ru Si Ru Ru Si Ru Si Ru Ru Si Ru Ru Si Ru Si Ru Ru Si Ru Ru Si Ru Si Ru Ru Si Ru Ru Si Pr Pr Pt Pt Pt Pt Pr Pr Pt Pt Pt Pt Pr Pr Pt Pt Pt Pt Pr Pr Pt Pt Pt Pt Pr Pr Pt Pt Pt Pt", "substrate_atoms": 48, "positions_from_the_learned_potential_A": [[-2.01, 4.87, 6.62], [-2.01, 2.36, 6.71], [-4.01, 0.76, 7.39], [-4.02, 3.3, 7.81], [-2.01, 4.41, 8.89], [-2.01, 1.72, 9.06], [-4.02, 5.2, 10.01], [-4.02, 2.63, 10.09], [-2.01, 3.49, 11.18], [-2.01, 0.68, 11.41], [-4.02, 1.79, 12.3], [-4.02, 4.41, 12.74], [-2.01, 3.3, 13.63], [-2.01, 0.87, 13.89], [-4.02, 2.61, 14.93], [-4.0, 5.19, 14.94], [-2.0, 4.32, 16.04], [-2.0, 1.87, 16.18], [-4.03, 0.8, 17.11], [-4.09, 3.42, 17.58], [-1.96, 4.53, 18.45], [-1.98, 1.78, 18.64], [-3.89, 5.19, 19.67], [-3.99, 2.55, 19.75], [-6.02, 4.87, 6.62], [-6.03, 2.36, 6.71], [-8.03, 0.76, 7.39], [-0.0, 3.3, 7.81], [-6.02, 4.41, 8.89], [-6.02, 1.72, 9.06], [-8.03, 5.2, 10.01], [-8.03, 2.63, 10.09], [-6.02, 3.49, 11.18], [-6.02, 0.68, 11.41], [0.0, 1.79, 12.3], [0.0, 4.41, 12.74], [-6.02, 3.3, 13.63], [-6.02, 0.87, 13.89], [-8.02, 2.6, 14.96], [-0.02, 5.22, 14.95], [-6.03, 4.37, 15.98], [-6.02, 1.97, 16.35], [-8.0, 0.79, 17.16], [-7.95, 3.41, 17.68], [-6.04, 4.6, 18.55], [-6.03, 1.73, 18.84], [-0.12, 5.21, 19.82], [-0.01, 2.48, 19.91], [-2.76, 3.88, 33.69], [-5.31, 1.26, 33.7], [-0.0, 2.56, 33.13], [-0.02, 5.18, 33.12], [-2.29, 1.27, 32.45], [-5.76, 3.88, 32.43], [-6.93, 1.26, 30.67], [-1.12, 3.87, 30.67], [-4.01, 5.17, 30.81], [-4.03, 2.56, 30.81], [-6.0, 3.87, 29.37], [-2.04, 1.26, 29.37], [-2.99, 3.87, 27.98], [-5.05, 1.26, 27.98], [-0.01, 2.57, 27.98], [-0.0, 5.18, 27.98], [-2.01, 1.26, 26.6], [-6.03, 3.87, 26.6], [-6.96, 1.26, 25.18], [-1.05, 3.88, 25.21], [-4.02, 5.17, 25.19], [-4.03, 2.56, 25.22], [-6.0, 3.82, 23.8], [-2.0, 1.31, 23.9], [-2.88, 3.95, 22.3], [-5.29, 1.14, 22.18], [-0.03, 2.59, 22.36], [-0.02, 5.19, 22.57], [-2.2, 1.4, 21.23], [-5.95, 3.69, 20.93]], "relaxed_positions_A": [[-2.01, 4.87, 6.62], [-2.01, 2.36, 6.71], [-4.01, 0.76, 7.39], [-4.02, 3.3, 7.81], [-2.01, 4.41, 8.89], [-2.01, 1.72, 9.06], [-4.02, 5.2, 10.01], [-4.02, 2.63, 10.09], [-2.01, 3.49, 11.18], [-2.01, 0.68, 11.41], [-4.02, 1.79, 12.3], [-4.02, 4.41, 12.74], [-2.01, 3.3, 13.63], [-2.01, 0.87, 13.89], [-4.02, 2.62, 14.93], [-4.0, 5.21, 14.95], [-2.0, 4.33, 16.05], [-2.01, 1.88, 16.2], [-4.03, 0.82, 17.13], [-4.07, 3.43, 17.6], [-1.98, 4.56, 18.45], [-1.99, 1.76, 18.65], [-3.92, 5.21, 19.69], [-3.98, 2.59, 19.8], [-6.02, 4.87, 6.62], [-6.03, 2.36, 6.71], [-8.03, 0.76, 7.39], [-0.0, 3.3, 7.81], [-6.02, 4.41, 8.89], [-6.02, 1.72, 9.06], [-8.03, 5.2, 10.01], [-8.03, 2.63, 10.09], [-6.02, 3.49, 11.18], [-6.02, 0.68, 11.41], [0.0, 1.79, 12.3], [0.0, 4.41, 12.74], [-6.02, 3.3, 13.63], [-6.02, 0.87, 13.89], [-8.03, 2.62, 14.96], [-0.01, 5.24, 14.95], [-6.03, 4.37, 16.02], [-6.02, 2.0, 16.4], [-8.0, 0.82, 17.17], [-7.98, 3.43, 17.68], [-6.04, 4.63, 18.53], [-6.03, 1.76, 18.87], [-0.1, 5.23, 19.81], [-0.03, 2.49, 19.93], [-2.79, 3.94, 33.67], [-5.34, 1.32, 33.68], [-0.03, 2.62, 33.11], [-0.05, 5.23, 33.11], [-2.32, 1.32, 32.43], [-5.79, 3.93, 32.41], [-6.96, 1.31, 30.66], [-1.14, 3.93, 30.66], [-4.04, 5.23, 30.79], [-4.06, 2.61, 30.79], [-6.03, 3.93, 29.35], [-2.07, 1.31, 29.35], [-3.02, 3.93, 27.97], [-5.08, 1.31, 27.96], [-0.03, 2.62, 27.96], [-0.03, 5.24, 27.96], [-2.04, 1.31, 26.58], [-6.06, 3.93, 26.58], [-6.99, 1.31, 25.18], [-1.05, 3.93, 25.21], [-4.04, 5.22, 25.2], [-4.06, 2.6, 25.22], [-6.05, 3.88, 23.81], [-2.02, 1.34, 23.91], [-2.96, 3.96, 22.39], [-5.32, 1.2, 22.19], [-0.07, 2.65, 22.37], [-0.06, 5.25, 22.55], [-2.22, 1.38, 21.25], [-5.98, 3.76, 20.97]], "largest_force_eV_per_A": 0.031}, "notes_on_the_results": {"warnings": ["Alone, the slab of PrPt₂ has rearranged, moving an atom of Pr by 1.8 Å. Its bare levels are that slab's, and the work is measured against it."]}, "run_times": ["structure search with the learned potential PET-MAD and D3 (78 atoms): 207 s on 16 vCPUs (Intel Xeon).", "r²SCAN+rVV10 relaxation of a slab in our DFT code, 7 runs (30 to 78 atoms): 69 to 306 s each on 16 vCPUs (AMD EPYC, Intel Xeon).", "r²SCAN+rVV10 single point of a slab in our DFT code, 7 runs (30 to 78 atoms): 41 to 314 s each on 16 vCPUs (Intel Xeon)."]}